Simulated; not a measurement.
{"formula": "Cs2RbIrO4", "space_group": "I-4m2", "property": "band gap", "method": {"name": "HSE06, without phonons or spin–orbit coupling", "program": "The DFT code (and the DFT code for the ground state's spin–orbit coupling)", "known_error": "In our one test on a magnet of a 4d or 5d metal HSE06's gap was about 2 eV wider than the measured one, and in 44 magnetic insulators of 3d metals it missed by 0.7 eV on average."}, "notes": ["Whether the gap is direct is judged in the zone of the magnetic cell, which is twice as large as the crystal's primitive cell and folds its bands.", "Spin–orbit coupling, which is left out, may change this gap.", "An atomic sphere holds only a third to three quarters of a 4d or 5d ion's spin.", "The remaining notes are on the crystal's structure and ground state.", "The magnetic orders were compared without spin–orbit coupling, which is strong on Ir, and can change which is lowest.", "r²SCAN can choose the wrong magnetic order, or give one to a crystal that really has none."], "caution": "Some of these results are doubtful; see the notes after them.", "values": {"band_gap_eV": 1.75, "gap_type": "indirect", "least_direct_gap_eV": 1.79, "band_gap_with_spin_orbit_eV": null, "sizes_of_the_largest_moments_within_atomic_spheres_μB": {"Ir": 0.69, "O": 0.22}}, "structure": {"cell": {"a": 6.779, "c": 7.638}, "sites": [["Cs", "2a", 0, 0, 0], ["Cs", "2c", 0, 0.5, 0.25], ["Rb", "2b", 0, 0, 0.5], ["Ir", "2d", 0, 0.5, 0.75], ["O", "8h", 0.3067, 0.8067, 0.25]], "relaxed_in": "r²SCAN", "starting_structure": "a calculated one from the Alexandria database"}, "ground_state": {"method": "r²SCAN", "program": "The DFT code, and the DFT code for spin–orbit coupling, in r²SCAN's locally collinear form", "energy_above_hull_meV_per_atom": 12, "band_gap_eV": 0.55, "band_gap_with_spin_orbit_eV": 0.5, "magnetic_order": "antiferromagnetic"}, "notes_on_the_results": {"notes": ["HSE06 can hold up moments and open a false gap in a compound of a 4d or 5d metal that is really a metal, as many ruthenates and molybdates are.", "HSE06 with spin–orbit coupling isn't set up here for magnets. The change that the coupling makes in r²SCAN would leave a gap of 1.70 eV, but what it does to this partly filled shell there needn't hold in HSE06.", "The remaining notes are on the crystal's structure and ground state.", "The two runs' gaps are 0.52 eV with the coupling and 0.57 eV without it, and the gap that is given adds that change to the ground state's own.", "With spin–orbit coupling, Ir's spin density can point many ways within each atom, and r²SCAN has no unique form for that. The run with it takes the locally collinear form, which follows the spin's direction at each point. The gap and Ir's spin can depend strongly on that choice, and on the code. The projected form, which is the DFT code's default and takes only the spin along one axis, tends to give narrower gaps, and the multicollinear form wider ones. None is known to be the most accurate."]}, "run_times": {"this_property": ["HSE06 single point with band energies (16 atoms, 18 k-points, bands at 4 k-points, spin-polarised): 61 s on 16 vCPUs (Intel Xeon)."]}}